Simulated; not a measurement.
{"material": "amorphous SiO₂/largely crystalline HfO₂ with an oxide layer of 75% Ta and 25% Sc", "family": "dipole layers between amorphous silica and largely crystalline hafnia", "design": {"dopant": "Sc", "codopant": "Ta", "share": 75}, "added_cations_1e14_per_cm2": {"Sc": 1.81, "Ta": 5.44}, "method": "Learned potentials made this structure. NEP89 quenched the two films, and PET-MAD relaxed them, and then, with every mass set to 25 u, melted the middle of the stack at 5000 K, held it at 3200 K for 4.5 ps, cooled it to 1400 K in 9 ps and then to 100 K, and relaxed it. r²SCAN at 500 eV (PAW, Γ point, dipole correction) then relaxed it for up to 12 steps, towards 0.12 eV/Å. Atoms tagged 0 stayed where the potentials put them, and those tagged 2 moved as one body. The undoped stacks' and crystalline oxides' values were calculated beforehand in the DFT code, with the same PAW files. A threshold shift is the vacuum step of a blank, which is the same stack with a layer of HfO₂, less this stack's.", "check_against_measurements": "This method missed its check: for six elements, differences between mean shifts were 0.32 V off, where 0.25 was allowed and predicting no change gives 0.44. That supports a large change's direction, and not its size. The other quantities are unchecked. Measured with Sc alone, in other stacks: −0.05 V for a whole film of its oxide, with fixed charge taken out (Adachi et al., ECS Transactions 11(4), 157, 2007).", "limits": "There is no silicon channel, gate metal or fixed charge, and the layer was put at the interface by hand. The potentials have no explicit long-range electrostatics. PET-MAD's energies favour large dipoles more than r²SCAN's do, so it probably exaggerates differences between layers. The slab's free faces can set its gap. The melt's height is fixed by an assumed volume for each oxide, which the added thickness mostly repeats.", "note": "This is one small glass. Its step scatters from glass to glass by 0.6 to 1.2 V, depending on the layer, so only the mean of many is a prediction. A state's shares are as the DFT code divides it among the atoms, and another division would give other shares.", "zero_of_the_shifts": "The blank only adds HfO₂ to HfO₂, which should shift nothing, yet its vacuum step lies 0.26 ± 0.05 V from that of the stack with no layer, for an unknown cause. So the zero of these shifts is unsure by about that much, and those from the blank were mostly more negative than the measured ones. This layer's mean shift is negative from the blank and positive from the stack with no layer, so the calculation doesn't show which way it moves a threshold.", "threshold_shift_of_all_cells_V": {"mean": -0.075, "standard_error": 0.071, "cells": 124, "mean_from_the_stack_with_no_layer": 0.193}, "r2SCAN": {"vacuum_step_hafnia_less_silica_eV": -1.637, "slab_gap_eV": 3.772, "highest_filled_state_shares": {"Si": 0.0, "O": 0.95, "Hf": 0.04, "Ta": 0.0, "Sc": 0.0}, "lowest_empty_state_shares": {"Si": 0.0, "O": 0.38, "Hf": 0.27, "Ta": 0.34, "Sc": 0.01}, "threshold_shift_V": -0.275, "largest_force_left_eV_per_angstrom": 0.08, "dopants": {"Sc": {"effective_coordination_number": 4.3, "oxygen_bond_angstrom": 2.045, "share_of_its_oxygens_on_Si": 0.44, "share_of_its_oxygens_on_Hf": 0.67}, "Ta": {"effective_coordination_number": 4.95, "oxygen_bond_angstrom": 1.929, "share_of_its_oxygens_on_Si": 0.22, "share_of_its_oxygens_on_Hf": 0.63}}, "Si_O_Si_bridges": 43, "oxygens_on_one_Si": 10, "O_O_bonds": 0}, "structure_from_the_learned_potentials": {"cell_angstrom": [10.5, 10.5, 30.0], "elements": "Si Si O O O O Si Si O Si Si Si O O Si O O O O O Si Si Si O Si Si O O Si Si O Si O O O O O Si Si O O O O O O O O O O O Si O Si O O O Si O O O Si O O O O O O O O Si Si O O O O O O O O Hf Hf O Hf Hf O O Hf O O Hf Hf O O O Hf O O O O O O O Hf O O Hf Hf Hf Hf O O Hf Hf O O O Hf Hf O O O O O O Hf O O Hf Hf O O O O Hf O O Hf O O O Hf O Hf O Ta O O Ta O O Ta O O O Ta Ta O O O Sc O O O O Ta O O O Sc O", "tags": "01010001011101111101010101100000111011110001101110110101101000011001101012222211222222211221121212121111111222211221222111212212121221111122111111111111111111111111111111", "positions_angstrom": [[0.085, 1.847, 6.512], [1.089, 8.222, 9.552], [5.733, 1.923, 9.175], [1.768, 3.866, 11.846], [9.48, 2.924, 5.881], [9.494, 8.159, 6.452], [8.336, 3.964, 6.508], [2.042, 7.543, 13.448], [6.788, 7.422, 6.223], [2.801, 2.768, 11.285], [7.007, 1.882, 10.255], [1.598, 0.106, 11.476], [6.843, 3.628, 5.934], [5.355, 6.457, 12.426], [4.678, 7.738, 11.655], [3.834, 2.271, 12.461], [5.702, 8.948, 12.102], [1.396, 6.032, 13.222], [8.656, 5.58, 6.404], [9.113, 8.692, 14.968], [0.212, 9.227, 6.804], [0.785, 4.556, 12.928], [4.4, 2.756, 8.78], [7.724, 6.631, 13.592], [8.275, 7.118, 6.884], [8.662, 7.28, 10.028], [1.664, 9.274, 10.607], [4.267, 8.167, 5.441], [3.259, 9.254, 6.191], [3.869, 7.798, 8.56], [1.657, 8.867, 6.08], [5.261, 3.991, 6.194], [6.306, 9.562, 16.483], [8.239, 5.841, 10.671], [3.162, 7.744, 12.252], [4.216, 2.88, 5.569], [2.811, 7.899, 14.837], [3.523, 1.027, 13.477], [6.11, 6.421, 13.874], [3.653, 3.379, 10.06], [1.594, 2.156, 5.963], [10.28, 0.24, 6.316], [2.362, 7.375, 8.987], [4.664, 7.788, 10.01], [0.137, 0.295, 12.125], [8.092, 7.309, 8.504], [8.386, 1.515, 9.48], [1.992, 1.481, 10.703], [7.45, 3.296, 11.083], [3.715, 9.208, 7.762], [8.746, 4.372, 11.147], [7.958, 8.554, 10.762], [5.203, 6.975, 6.12], [5.859, 5.001, 14.623], [8.313, 3.641, 8.089], [6.72, 0.582, 11.164], [7.145, 9.612, 11.719], [0.012, 2.103, 8.114], [10.311, 7.358, 10.094], [4.516, 6.73, 7.56], [3.172, 1.799, 6.24], [5.078, 5.465, 5.495], [3.427, 1.845, 7.851], [9.709, 4.617, 12.456], [9.847, 3.703, 10.144], [3.462, 0.288, 5.684], [4.916, 3.97, 7.807], [2.766, 10.401, 12.588], [2.4, 1.525, 14.532], [9.313, 2.744, 8.982], [1.0, 2.183, 14.966], [0.502, 9.185, 8.422], [0.034, 0.537, 18.724], [4.257, 4.255, 22.746], [1.78, 2.5, 24.504], [4.59, 6.004, 24.558], [9.839, 2.497, 24.558], [1.781, 6.002, 24.505], [2.471, 6.324, 17.28], [5.869, 0.844, 17.234], [3.147, 9.501, 23.031], [7.029, 9.503, 24.502], [5.734, 7.75, 24.132], [0.483, 4.247, 24.134], [4.257, 0.752, 22.747], [1.729, 7.752, 22.545], [0.482, 7.748, 24.132], [5.113, 8.217, 18.724], [2.536, 0.677, 19.127], [0.485, 0.748, 24.134], [8.398, 9.5, 23.031], [1.927, 4.207, 19.282], [4.961, 0.927, 19.016], [9.509, 0.749, 22.746], [1.175, 0.438, 20.515], [6.98, 7.748, 22.545], [7.596, 7.75, 18.903], [1.78, 9.5, 24.504], [0.212, 2.218, 20.674], [7.031, 6.003, 24.505], [5.452, 9.67, 20.677], [8.137, 9.195, 20.923], [3.981, 4.218, 20.096], [0.744, 3.601, 14.256], [5.375, 6.035, 17.059], [9.344, 7.783, 20.046], [0.586, 4.246, 20.654], [3.146, 6.004, 23.031], [5.732, 0.751, 24.133], [4.589, 9.501, 24.558], [7.027, 2.5, 24.503], [1.863, 7.596, 20.386], [6.438, 7.657, 17.187], [9.84, 5.998, 24.556], [1.729, 4.251, 22.548], [8.189, 6.736, 16.693], [8.396, 2.498, 23.032], [8.397, 5.999, 23.031], [4.587, 2.504, 24.559], [7.414, 0.946, 18.752], [3.117, 2.683, 21.015], [8.172, 6.228, 20.918], [9.507, 4.247, 22.747], [8.039, 2.366, 20.871], [3.147, 2.503, 23.031], [6.979, 0.75, 22.547], [9.363, 4.076, 19.526], [5.732, 4.252, 24.134], [7.25, 4.448, 20.213], [6.977, 4.252, 22.548], [5.698, 3.063, 20.345], [1.73, 0.753, 22.546], [9.508, 7.75, 22.744], [6.356, 7.78, 20.488], [0.354, 9.073, 20.633], [5.666, 5.769, 20.316], [6.368, 1.114, 20.512], [2.912, 9.424, 20.914], [4.258, 7.753, 22.744], [9.839, 9.498, 24.558], [9.203, 1.954, 19.128], [0.166, 4.916, 17.373], [2.122, 4.369, 17.254], [3.056, 6.019, 20.899], [8.981, 6.765, 15.032], [8.825, 4.77, 15.322], [9.063, 2.579, 17.229], [8.902, 4.418, 17.152], [3.927, 10.271, 17.111], [5.854, 2.577, 16.336], [5.084, 4.346, 16.276], [3.369, 4.227, 15.631], [4.072, 3.963, 18.082], [7.252, 4.492, 18.198], [1.223, 7.682, 16.933], [3.972, 9.723, 19.203], [5.729, 7.617, 14.942], [1.242, 9.462, 16.338], [0.294, 6.308, 20.606], [1.653, 0.537, 17.359], [0.325, 6.797, 15.498], [8.2, 9.947, 12.921], [10.463, 7.678, 18.317], [0.728, 8.56, 13.33], [9.92, 9.929, 13.723], [1.288, 2.417, 16.573], [10.35, 1.017, 14.741], [2.473, 8.501, 18.645], [4.387, 9.144, 15.294], [4.682, 0.311, 14.306]]}, "structure_after_r2SCAN": {"cell_angstrom": [10.5, 10.5, 30.0], "elements": "Si Si O O O O Si Si O Si Si Si O O Si O O O O O Si Si Si O Si Si O O Si Si O Si O O O O O Si Si O O O O O O O O O O O Si O Si O O O Si O O O Si O O O O O O O O Si Si O O O O O O O O Hf Hf O Hf Hf O O Hf O O Hf Hf O O O Hf O O O O O O O Hf O O Hf Hf Hf Hf O O Hf Hf O O O Hf Hf O O O O O O Hf O O Hf Hf O O O O Hf O O Hf O O O Hf O Hf O Ta O O Ta O O Ta O O O Ta Ta O O O Sc O O O O Ta O O O Sc O", "tags": "01010001011101111101010101100000111011110001101110110101101000011001101012222211222222211221121212121111111222211221222111212212121221111122111111111111111111111111111111", "positions_angstrom": [[0.085, 1.847, 6.512], [1.068, 8.199, 9.545], [5.733, 1.923, 9.175], [1.685, 3.782, 11.815], [9.48, 2.924, 5.881], [9.494, 8.159, 6.452], [8.336, 3.964, 6.508], [1.952, 7.429, 13.399], [6.788, 7.422, 6.223], [2.756, 2.697, 11.302], [6.997, 1.842, 10.252], [1.562, 0.032, 11.538], [6.843, 3.628, 5.934], [5.202, 6.336, 12.364], [4.609, 7.68, 11.643], [3.729, 2.23, 12.541], [5.646, 8.873, 12.133], [1.356, 5.91, 13.212], [8.656, 5.58, 6.404], [8.926, 8.441, 14.845], [0.212, 9.227, 6.804], [0.713, 4.46, 12.906], [4.4, 2.756, 8.78], [7.501, 6.318, 13.538], [8.275, 7.118, 6.884], [8.64, 7.243, 10.025], [1.609, 9.223, 10.641], [4.267, 8.167, 5.441], [3.259, 9.254, 6.191], [3.869, 7.798, 8.56], [1.657, 8.867, 6.08], [5.261, 3.991, 6.194], [6.005, 9.384, 16.47], [8.205, 5.807, 10.655], [3.085, 7.69, 12.225], [4.216, 2.88, 5.569], [2.676, 7.772, 14.8], [3.426, 0.984, 13.553], [5.888, 6.211, 13.838], [3.638, 3.304, 10.091], [1.594, 2.156, 5.963], [10.28, 0.24, 6.316], [2.362, 7.375, 8.987], [4.65, 7.789, 10.007], [0.114, 0.22, 12.224], [8.092, 7.309, 8.504], [8.386, 1.509, 9.482], [1.959, 1.394, 10.746], [7.418, 3.249, 11.103], [3.715, 9.208, 7.762], [8.692, 4.342, 11.152], [7.911, 8.49, 10.777], [5.203, 6.975, 6.12], [5.537, 4.822, 14.608], [8.313, 3.641, 8.089], [6.687, 0.51, 11.118], [7.083, 9.548, 11.712], [0.012, 2.103, 8.114], [10.288, 7.325, 10.073], [4.516, 6.73, 7.56], [3.172, 1.799, 6.24], [5.078, 5.465, 5.495], [3.427, 1.845, 7.851], [9.634, 4.599, 12.473], [9.818, 3.692, 10.163], [3.462, 0.288, 5.684], [4.916, 3.97, 7.807], [2.746, 10.321, 12.642], [2.241, 1.407, 14.577], [9.313, 2.744, 8.982], [0.826, 2.066, 14.945], [0.502, 9.185, 8.422], [-0.404, 0.355, 18.661], [3.736, 4.066, 22.707], [1.26, 2.311, 24.464], [4.069, 5.816, 24.518], [9.319, 2.308, 24.519], [1.26, 5.813, 24.465], [2.141, 6.14, 17.297], [5.429, 0.664, 17.157], [2.626, 9.313, 22.991], [6.509, 9.314, 24.463], [5.214, 7.562, 24.093], [-0.038, 4.058, 24.094], [3.736, 0.564, 22.707], [1.208, 7.563, 22.506], [-0.039, 7.559, 24.093], [4.741, 8.046, 18.655], [2.092, 0.452, 18.999], [-0.035, 0.559, 24.094], [7.877, 9.312, 22.991], [1.486, 4.016, 19.282], [4.511, 0.755, 18.948], [8.989, 0.56, 22.706], [0.766, 0.284, 20.437], [6.459, 7.559, 22.506], [7.214, 7.528, 18.879], [1.26, 9.311, 24.464], [-0.253, 2.035, 20.615], [6.51, 5.814, 24.466], [4.985, 9.49, 20.622], [7.641, 9.0, 20.89], [3.504, 4.026, 20.108], [0.6, 3.464, 14.2], [4.976, 5.944, 16.992], [8.898, 7.597, 20.073], [0.102, 4.067, 20.616], [2.625, 5.815, 22.992], [5.211, 0.562, 24.094], [4.068, 9.312, 24.518], [6.506, 2.311, 24.463], [1.384, 7.426, 20.337], [6.142, 7.48, 17.133], [9.319, 5.81, 24.516], [1.209, 4.062, 22.508], [7.899, 6.56, 16.622], [7.876, 2.309, 22.992], [7.876, 5.81, 22.991], [4.066, 2.315, 24.519], [6.962, 0.765, 18.702], [2.614, 2.446, 20.973], [7.68, 6.033, 20.888], [8.986, 4.058, 22.707], [7.564, 2.177, 20.828], [2.626, 2.314, 22.991], [6.458, 0.561, 22.507], [8.878, 3.894, 19.485], [5.211, 4.063, 24.095], [6.77, 4.265, 20.141], [6.456, 4.064, 22.508], [5.228, 2.88, 20.312], [1.209, 0.564, 22.506], [8.987, 7.561, 22.704], [5.902, 7.59, 20.426], [-0.1, 8.931, 20.598], [5.198, 5.586, 20.27], [5.896, 0.93, 20.451], [2.456, 9.246, 20.857], [3.737, 7.564, 22.705], [9.319, 9.31, 24.518], [8.744, 1.745, 19.085], [-0.202, 4.765, 17.422], [1.774, 4.2, 17.258], [2.567, 5.848, 20.869], [8.736, 6.524, 14.973], [8.571, 4.54, 15.322], [8.684, 2.408, 17.211], [8.542, 4.251, 17.158], [3.574, 10.037, 17.038], [5.514, 2.443, 16.367], [4.756, 4.216, 16.294], [3.049, 4.066, 15.644], [3.691, 3.84, 18.102], [6.808, 4.354, 18.115], [0.849, 7.446, 16.971], [3.56, 9.523, 19.124], [5.565, 7.447, 14.877], [0.828, 9.194, 16.282], [-0.181, 6.116, 20.637], [1.16, 0.329, 17.265], [0.078, 6.53, 15.482], [8.133, 9.897, 12.912], [10.11, 7.45, 18.384], [0.624, 8.413, 13.285], [9.83, 9.765, 13.747], [0.997, 2.293, 16.564], [10.213, 0.853, 14.81], [2.064, 8.296, 18.604], [4.219, 8.997, 15.203], [4.571, 0.307, 14.444]]}, "run_times": ["melt and quench of 2 cells with the learned potential PET-MAD, 64 runs (170 atoms): 2,195 to 5,505 s each on 4 vCPUs (AMD EPYC, Intel Xeon).", "r²SCAN relaxation, 126 runs (170 atoms): 146 to 971 s each on 16 vCPUs (AMD EPYC, Intel Xeon).", "HSE06 single point, 4 runs (170 atoms): 446 to 531 s each on 16 vCPUs (AMD EPYC)."]}